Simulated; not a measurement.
{"formula": "GdBi3V4O16", "space_group": "C222", "property": "Mössbauer parameters", "of": {"nucleus": "155Gd"}, "method": {"name": "r²SCAN", "program": "dft", "known_error": "In our tests its isomer shifts missed 17 measured ones by 0.02 mm/s on average, of a range of 0.7."}, "notes": ["The parameters are for atoms at rest. Velocities are for the γ ray of 86.5 keV. The coupling is eQVzz, for the ground level's tabulated quadrupole moment Q of +1270 mb (Stone, IAEA, INDC(NDS)-0833, 2021).", "The isomer shift is against a source in SmPd₃, from the density at the nucleus by a straight line that is fitted to the measured shifts of 17 sites. Thirteen of those sites are in closely related silicides, and none is in an oxide. In our tests on three metals, Vzz was 0.4 to 1.6 times the measured one.", "Spin–orbit coupling is left out, which can move the gradients at and beside Gd and Bi. In our tests it moved some heavy elements' by next to nothing, and Bi's in Bi₂Se₃ by over half.", "The gradients are those of the magnetic state, whose order, uneven filling of the orbitals or slight distortion can give a site a gradient or an asymmetry that the structure's symmetry forbids.", "The remaining notes are on the crystal's structure and ground state.", "With spin–orbit coupling a gap in r²SCAN is usually too narrow, so it needn't be nearer the real one than the gap without.", "r²SCAN can choose the wrong magnetic order, or give one to a crystal that really has none."], "caution": "The crystal's structure or ground state is in some doubt; see the notes after the results.", "values": {"sites": {"Gd": {"isomer_shift_mm_per_s": 0.61, "quadrupole_coupling_mm_per_s": 2.75, "Vzz_1e21_V_per_m2": 6.25, "asymmetry": 0.21, "Vzz_axis": "along a"}}}, "structure": {"cell": {"a": 6.415, "b": 10.296, "c": 10.304}, "sites": [["Gd", "2a", 0, 0, 0], ["Bi", "2c", 0.5, 0, 0.5], ["Bi", "4k", 0.25, 0.25, 0.2486], ["V", "2b", 0, 0.5, 0], ["V", "2d", 0, 0, 0.5], ["V", "4k", 0.25, 0.25, 0.7529], ["O", "8l", 0.081, 0.1585, 0.8435], ["O", "8l", 0.081, 0.3407, 0.6616], ["O", "8l", 0.1696, 0.0908, 0.4093], ["O", "8l", 0.1722, 0.4103, 0.0897]], "relaxed_in": "r²SCAN", "starting_structure": "a guess, made by putting other elements into another crystal's structure, and relaxing or resizing it with learned potentials"}, "ground_state": {"method": "r²SCAN", "program": "dft", "energy_above_hull_meV_per_atom": 2, "magnetic_order": "ferromagnetic", "kind_of_order_is_decided_in_this_method": false}, "notes_on_the_results": {"notes": ["No hyperfine field is given, since in our tests at Eu and Gd its contact part was 3 to 8 times the whole measured field.", "The remaining notes are on the crystal's structure and ground state.", "The magnetic order is undecided, since the lowest states are too close to rank with confidence.", "Without spin–orbit coupling, a wide gap in r²SCAN of an oxide of Bi is typically within about 10% of the measured edge of absorption."]}, "run_times": {"this_property": ["r²SCAN single point with electric field gradients (24 atoms, 108 k-points, spin-polarised): 45 s on 16 vCPUs (AMD EPYC)."]}}